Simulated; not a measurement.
{"formula": "Pt7Ag3", "space_group": "Amm2", "property": "plasma frequency and Fermi velocity", "method": {"name": "r²SCAN", "program": "The DFT code and BoltzTraP2 26.3.1", "known_error": "In our tests on 28 metals, its plasma frequencies missed the measured ones by 13% in the median and were mostly too high, most of all in the magnets Fe and FeSn, at 1.7 and 2.6 times the measured."}, "notes": ["BoltzTraP2 interpolated the bands from 4272 irreducible k-points. The sums over the Fermi surface are at 300 K, without spin–orbit coupling. The plasma frequency is Drude's, unscreened. All electrons are taken to have one mean free path λ, which isn't calculated. Correlations that make electrons heavier are left out."], "values": {"plasma_frequency_eV": 3.9, "rms_fermi_velocity_1e5_m_per_s": 3.03, "resistivity_times_mean_free_path_1e-16_ohm_m2": 12.2, "lowest_plasma_frequency_eV": 2.84, "highest_plasma_frequency_eV": 4.48, "resistivity_times_mean_free_path_along_best_axis_1e-16_ohm_m2": 9.78, "resistivity_times_mean_free_path_along_worst_axis_1e-16_ohm_m2": 20.5}, "structure": {"cell": {"a": 4.01, "b": 3.976, "c": 19.75}, "sites": [["Pt", "2a", 0, 0, 0], ["Pt", "2a", 0, 0, 0.1967], ["Pt", "2a", 0, 0, 0.399], ["Pt", "2a", 0, 0, 0.5974], ["Pt", "2b", 0.5, 0, 0.101], ["Pt", "2b", 0.5, 0, 0.2955], ["Pt", "2b", 0.5, 0, 0.6979], ["Ag", "2a", 0, 0, 0.7989], ["Ag", "2b", 0.5, 0, 0.498], ["Ag", "2b", 0.5, 0, 0.8977]], "relaxed_in": "r²SCAN", "starting_structure": "a calculated one from the Alexandria database"}, "ground_state": {"method": "r²SCAN", "program": "dft", "energy_above_hull_meV_per_atom": 73, "magnetic_order": "none", "kind_of_order_is_decided_in_this_method": false}, "notes_on_the_results": {"notes": ["The plasma frequency is 4.48 eV along a, 4.18 along b and 2.84 along c, with a root mean square of 3.90. On their own k-mesh, these sums have 1.00 states per eV and atom at the Fermi level.", "The resistivity times λ is 9.78 × 10⁻¹⁶ Ω m² along a, 10.4 along b and 20.5 along c, with a harmonic mean of 12.2."]}, "run_times": {"this_property": ["r²SCAN single point with band energies, 14 runs (10 atoms, 280 k-points): from 23 s (bands at 96 k-points) to 1.7 min (bands at 854 k-points) on 16 vCPUs, summing to 14 min.", "BoltzTraP2, band interpolation and Boltzmann transport, 4 runs (10 atoms): from 9 s (10 bands, 96 irreducible k-points) to 30 s (11 bands, 1,551 irreducible k-points) on 4 vCPUs (AMD EPYC), summing to 65 s.", "BoltzTraP2, band interpolation and Boltzmann transport (10 atoms, 11 bands, 4,272 irreducible k-points): 64 s on 32 vCPUs (Intel Xeon).", "Together these used 4.3 vCPU-hours."]}}